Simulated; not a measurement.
{"formula": "AgHg2AlS4", "space_group": "I-42m", "property": "elastic stiffness", "method": {"name": "r²SCAN, from the stresses under strains of about 1% with the atoms relaxed, at 0 K", "program": "dft", "known_error": "In our tests of r²SCAN on semiconductors and insulators without moments, the bulk modulus was typically 6% from the measured one (167 crystals), and the shear modulus 4%, mostly too high (57)."}, "notes": ["The constants are the independent ones, in Voigt's notation, with x along a and y in the plane of a and b.", "The first three moduli are a polycrystal's, as Hill's means of Reuss's and Voigt's bounds, and they give the sound speeds and the Debye temperature. The hydrostatic bulk modulus is a single crystal's, in the limit of zero pressure. The minimum conductivity is Cahill's estimate of what vibrations alone would carry in the same solid fully disordered, at high temperature, and isn't the crystal's.", "An elastically stable crystal can still have unstable vibrations.", "The values leave out spin–orbit coupling.", "The remaining notes are on the crystal's structure and ground state.", "r²SCAN puts Cu's and Ag's filled d levels too high, so such a compound's gap is typically 0.6 to 1.1 eV too narrow, and can close."], "values": {"bulk_modulus_GPa": 63.4, "shear_modulus_GPa": 16.9, "young_modulus_GPa": 46.5, "poisson_ratio": 0.38, "elastically_stable": true, "elastic_constants_GPa": {"C11": 79.4, "C12": 57.0, "C13": 56.5, "C33": 72.5, "C44": 22.7, "C66": 26.0}, "density_g_per_cm3": 5.86, "hydrostatic_bulk_modulus_GPa": 63.2, "bulk_modulus_bounds_GPa": [63.2, 63.5], "shear_modulus_bounds_GPa": [15.4, 18.4], "universal_anisotropy_index": 0.97, "bulk_over_shear_modulus": 3.75, "young_moduli_along_x_y_z_GPa": [30.6, 30.6, 25.7], "linear_compressibilities_along_x_y_z_per_TPa": [4.57, 4.57, 6.68], "longitudinal_sound_speed_km_per_s": 3.83, "transverse_sound_speed_km_per_s": 1.7, "mean_sound_speed_km_per_s": 1.92, "debye_temperature_K": 199, "minimum_lattice_thermal_conductivity_W_per_m_K": 0.49}, "structure": {"cell": {"a": 5.837, "c": 11.056}, "sites": [["Ag", "2a", 0, 0, 0], ["Hg", "4d", 0, 0.5, 0.25], ["Al", "2b", 0, 0, 0.5], ["S", "8i", 0.2283, 0.2283, 0.3865]], "relaxed_in": "r²SCAN", "starting_structure": "a calculated one, made by putting other elements into a structure from the Materials Project or the Crystallography Open Database and relaxing it with the learned potential PET-OMat"}, "ground_state": {"method": "r²SCAN", "program": "dft", "energy_above_hull_meV_per_atom": 22, "magnetic_order": "none"}, "run_times": {"this_property": ["r²SCAN relaxation in a fixed cell for the elastic constants, 5 runs (8 atoms, 288 k-points): from 7 s (1 step) to 30 s (5 steps) on 16 vCPUs (AMD EPYC), summing to 93 s.", "r²SCAN single point for the elastic constants (8 atoms, 288 k-points): 10 s on 4 vCPUs (AMD EPYC).", "Together these used 25 vCPU-minutes."]}}